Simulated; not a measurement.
{"formula": "IrV3O9", "space_group": "C2/c", "property": "point defect", "of": {"defect": "Ir on V's site", "site": ["V", "4e", 0, 0.4746, 0.25]}, "method": {"name": "r²SCAN supercell at one k-point, searched from several starting structures in PBEsol, corrected for its size, and set against HSE06's band edges", "program": "VASP 6.6.1, with our DFT code for the band edges and the permittivity, our DFT code for the search for higher spins, and pydefect 0.10.1 for the correction"}, "notes": ["O₂ is taken as no richer than at 1000 K and 1 bar, and all else is at 0 K."], "caution": "The crystal's structure or ground state is in some doubt; see the notes after the results.", "structure": {"cell": {"a": 14.072, "b": 6.981, "c": 10.053, "beta": 126}, "sites": [["Ir", "4c", 0.25, 0.25, 0], ["V", "4e", 0, 0.4746, 0.25], ["V", "8f", 0.1221, 0.1002, 0.1814], ["O", "4a", 0, 0, 0], ["O", "8f", 0.0732, 0.327, 0.1953], ["O", "8f", 0.1026, 0.3922, 0.9095], ["O", "8f", 0.1619, 0.0392, 0.8418], ["O", "8f", 0.2314, 0.1254, 0.1613]], "relaxed_in": "r²SCAN", "starting_structure": "a calculated one from the Alexandria database"}, "values": {"host_band_gap_eV": 1.67, "stable_charges": [0, -1, -2], "further_charges_may_be_stable": true, "transition_levels": [{"charges": "0/-1", "above_valence_band_eV": 1.18, "below_conduction_band_eV": 0.49}, {"charges": "-1/-2", "above_valence_band_eV": 1.62, "below_conduction_band_eV": 0.05}], "formation_energy_with_fermi_level_at_valence_band_top_eV": {"0": 2.8, "-1": 3.98, "-2": 5.6}, "formation_energy_with_fermi_level_in_mid_gap_eV": 2.8, "growth_for_these_energies": {"favours_the_defect": "most", "chemical_potentials_from_elements_at_0_K_eV": {"Ir": -0.04, "V": -5.16}, "in_equilibrium_with": ["solid IrO₂ from the Materials Project", "solid V₂O₅ from our own calculations", "solid V₆O₁₃ from the Materials Project"]}, "unpaired_electrons": {"0": 0, "-1": 1, "-2": null}, "capture_of_a_carrier": {"charge_before": -1, "captures": "hole", "zero_phonon_line_eV": 1.18, "relaxation_energy_eV": null, "mean_phonon_energy_meV": null, "huang_rhys_factor": null, "classical_barrier_to_nonradiative_capture_eV": null, "emission_peak_if_radiative_eV": null, "emission_width_at_300_K_eV": null}}, "ground_state": {"method": "r²SCAN", "program": "our DFT code", "energy_above_hull_meV_per_atom": 4, "magnetic_order": "none"}, "notes_on_the_results": {"notes": ["Charges from 0 to −4 were calculated, in a supercell of 78 atoms whose images lie 10.1 Å apart. There, at one mean-value k-point, away from Γ, VASP relaxed 17 defect structures with PBEsol, and then, with r²SCAN, the best at each charge that the defect held. A relaxation stops, often at its first step in the second functional, once it is predicted to gain under 4 meV more in the first or 8 meV in the second, and that gain is counted. One that runs out of steps may have up to 50 meV left. The size correction (after Kumagai and Oba) uses a static permittivity of 10.7 to 13.1 by axis. Of two sites it is on the one that is lowest at a charge of −2, by 0.17 eV in PBEsol. Its other charges were started only there, and on another site its levels may differ.", "Aligned by the mean electrostatic potential, HSE06's valence-band top lies 0.53 eV below r²SCAN's, and its conduction-band bottom 0.40 eV above r²SCAN's, whose gap is 0.73 eV with the supercell's settings. These values leave out spin–orbit coupling, which narrows the ground state's gap by 0.07 eV. Unless it is said below, a deep level stays put while those edges move, so its depth changes by that edge's shift.", "At a charge of −2, it has 4 O at 1.82 to 1.98 Å, where V had 4 O at 1.67 to 1.76 Å, and 2 O atoms have moved 0.7 to 0.8 Å off their sites. At a charge of −1, with one unpaired electron and 59% of the atoms' spin on one Ir, it has 4 O at 1.83 to 1.96 Å, where V had 4 O at 1.67 to 1.76 Å, and 2 O atoms have moved 0.7 to 0.8 Å off their sites. At a charge of 0, it has 4 O at 1.80 to 1.93 Å, where V had 4 O at 1.67 to 1.76 Å, and lies 0.3 Å off the site.", "These energies put the crystal 4 meV per atom above its competing phases of other formulas, which is within the functional's error, so it is taken as level with them, which narrows the chemical potentials' range or fixes them.", "Where a closed shell's last filled and first empty orbitals lay close in energy and were at least partly localised, our DFT code relaxed it in r²SCAN both without spin and as a triplet. For the charge of −2, where they lay 0.14 eV apart, the triplet puts an electron into the conduction band, and so isn't counted as a state of the defect; its total energy is 0.05 eV lower than the closed shell's. With the true, wider gap the defect might hold such a triplet, so the spin at −2 is unsure in r²SCAN. No state with opposed spins and no net moment was sought.", "At a charge of −1 the defect can capture a hole from the valence-band top, which frees 1.18 eV. The energy that the atoms then give to phonons is uncertain, since before they move the captured carrier may lie partly in a band, so it isn't given, and nor is what follows from it. Any error in HSE06's gap passes into these energies. Transitions within Ir's own d or f shells weren't calculated.", "Where Ir has a partly filled d or f shell, its levels are less sure, since r²SCAN misplaces such a shell. No run was made at a positive charge, since the search stops where PBEsol shows no level of the defect's own for more holes, so such a state isn't ruled out. That near the conduction-band bottom, and at so high a charge, (−1/−2) may not lie in the gap at all, given the error of the correction for the cell's size. Not every starting structure settled in the search for a distortion that traps a hole at a charge of −2, so a lower state at a charge of −1 may have been missed.", "The level (−1/−2) lies inside r²SCAN's own conduction band, and would leave the gap if it moved with that edge to HSE06's. Each charge's spin was chosen at a k-point that splits degenerate levels, and in PBEsol unless another came close there or a triplet was run as above, so a higher one may be the true one. Only the nearest neighbours are listed, so longer bonds may be left out.", "The remaining notes are on the crystal's structure and ground state.", "In our tests on compounds of Rh, Ir, Pd, Pt or Au with oxygen or a halogen, so narrow a gap in r²SCAN was typically 45 to 65% narrower than HSE06's, which may itself be too wide."], "on_the_method": {"known_error": "This sort of defect wasn't checked systematically, but donors' levels deeper than 0.1 eV were 0.4 eV from measured ones on average, and anion vacancies' 0.6 eV; formation energies were 0.5 eV off for Schottky and Frenkel pairs, nearly all in halides, and a like calculation of neutral oxygen vacancies was 0.8 eV off."}}, "run_times": {"this_property": ["Our DFT code, r²SCAN single point (26 atoms, 30 k-points): 15 s on 4 vCPUs (Intel Xeon).", "Our DFT code, HSE06 single point with band energies (26 atoms, 45 k-points, bands at 3 k-points): 7.9 min on 16 vCPUs (Intel Xeon).", "Our DFT code, r²SCAN single point with band energies (26 atoms, 60 k-points, bands at 4 k-points): 13 s on 16 vCPUs (Intel Xeon).", "Our DFT code, r²SCAN DFPT Γ-point phonons, permittivity and Born charges with their ground state (26 atoms, 60 k-points, further k-points of its own for the field's response): 5.2 min on 16 vCPUs (Intel Xeon).", "pydefect, finite-size charge corrections, 18 runs: 2 to 3 s each on 4 vCPUs, summing to 42 s.", "Our DFT code, r²SCAN relaxation of a supercell's atoms, to compare its spins, 2 runs (78 atoms, 1 k-point): 1.8 min (4 steps) and 18 min (spin-polarised, 6 steps) on 4 vCPUs (Intel Xeon).", "Its runs, timed or not, include those on the perfect crystal, and any on an element, but not those behind its hull of competing phases."]}}